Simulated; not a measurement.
{"formula": "Rb3(B12H12)I", "space_group": "R-3m", "property": "spin–orbit splittings at the band edges", "method": {"name": "r²SCAN with spin–orbit coupling", "program": "dft", "known_error": "In our tests on 11 semiconductors with no atom heavier than tellurium, r²SCAN's split-off energies were typically 5% under the measured ones (in Carrier and Wei, arXiv:cond-mat/0403409), while its gaps are usually too narrow, and its spin splittings have had only one test against measurement (Sakano et al., arXiv:1205.3005)."}, "notes": ["The bands, and so the gap, were made self-consistent with spin–orbit coupling, with no atom moved.", "The crystal has an inversion, which with time reversal keeps every level twofold, so no band's spins are split.", "Coordinates of k are in the reciprocal axes of the conventional cell.", "The remaining notes are on the crystal's structure and ground state.", "The gap in r²SCAN is typically 20 to 30% too narrow, by our tests.", "With spin–orbit coupling a gap in r²SCAN is usually too narrow, so it needn't be nearer the real one than the gap without."], "values": {"r²SCAN_gap_without_the_coupling_eV": 5.2, "r²SCAN_gap_with_the_coupling_eV": 4.96, "valence_top_at": "zone-boundary point k = (0.5, 0, 0.5)", "conduction_bottom_at": "Γ", "valence_spin_splitting_meV": 0, "valence_spin_splitting_coefficient_α_eV_Å": 0, "conduction_spin_splitting_meV": 0, "conduction_spin_splitting_coefficient_α_eV_Å": 0}, "structure": {"cell": {"a": 10.406, "c": 11.498}, "sites": [["Rb", "9d", 0.5, 0, 0.5], ["B", "18h", 0.0568, 0.9432, 0.3832], ["B", "18h", 0.0921, 0.9079, 0.5277], ["H", "18h", 0.0972, 0.9028, 0.3006], ["H", "18h", 0.1574, 0.8426, 0.5483], ["I", "3a", 0, 0, 0]], "relaxed_in": "r²SCAN", "starting_structure": "a calculated one from the Materials Project"}, "ground_state": {"method": "r²SCAN", "program": "dft", "energy_above_hull_meV_per_atom": 2, "magnetic_order": "none"}, "notes_on_the_results": {"notes": ["Without the coupling, the valence edge at the zone-boundary point k = (0.5, 0, 0.5) has three levels within 409 meV. With it, the second pair of levels there lies 234 meV lower than the first, and the third 919 meV lower. The closest fit to one threefold level has a split-off energy of 723 meV. That doesn't count as a value, since levels so far apart may be unrelated, and fit by chance.", "Without the coupling, the conduction edge isn't a threefold level that lies clear of the other bands, so it gets no split-off energy."]}, "run_times": {"this_property": ["r²SCAN+SOC single point with band energies (28 atoms, 32 k-points, with a search for the band edges): 1.7 min on 16 vCPUs (AMD EPYC)."]}}